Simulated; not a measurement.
{"formula": "Mg(NO3)2·2H2O", "space_group": "P2_1/c", "property": "Seebeck coefficient against doping and temperature", "of": {"carriers": "electrons"}, "method": {"name": "Boltzmann equation at a constant relaxation time, on r²SCAN's bands with spin–orbit coupling and without rVV10", "program": "The DFT code and BoltzTraP2 26.3.1", "known_error": "In our only tests with gaps over 1 eV in r²SCAN, on three oxides and TiCoSb, whose gaps reach 2.2 eV, it fell short of all 14 measured coefficients, typically by a third. Our checks add no k-points between the lines that a note describes, so a value can occasionally be off by several times what they show, above all where many bands cross near an edge, as in a supercell."}, "notes": ["Each mass is that of one parabolic band with as many electrons and the same conductivity or Seebeck coefficient.", "The values without an axis are for grains of all orientations side by side. In so low a symmetry the axes are the conductivity's principal ones, which are found anew at each doping and temperature.", "While one sign of carrier conducts, the coefficient depends on how the relaxation time changes with energy, and not on its length. The second set of values has scattering in proportion to the density of states, which in doped crystals missed measurements by more, nearly always falling short, and sometimes had the wrong sign.", "Doping only moves the Fermi level in the static crystal's bands, which is crude at 10²¹ per cm³. Phonon drag and polarons are left out, and whether the crystal can be so doped or so heated isn't calculated.", "The remaining notes are on the crystal's structure and ground state.", "The gap in r²SCAN+rVV10 is typically 20 to 30% too narrow, by our tests."], "caution": "Some of these results are doubtful; see the notes after them.", "structure": {"cell": {"a": 5.682, "b": 5.862, "c": 8.504, "beta": 91.21}, "sites": [["Mg", "2a", 0, 0, 0], ["N", "4e", 0.2508, 0.1543, 0.3025], ["H", "4e", 0.3261, 0.7003, 0.0971], ["H", "4e", 0.3963, 0.7009, 0.4384], ["O", "4e", 0.0605, 0.1144, 0.2311], ["O", "4e", 0.2592, 0.7409, 0.4988], ["O", "4e", 0.2481, 0.2314, 0.9275], ["O", "4e", 0.4413, 0.0825, 0.2537]], "relaxed_in": "r²SCAN+rVV10", "starting_structure": "a calculated one from the Materials Project"}, "values": {"net_doping_per_cm3": [1e+18, 1e+19, 1e+20, 1e+21], "seebeck_coefficient_microvolt_per_K": {"300 K": [-691, -493, -298, -123], "600 K": [-768, -570, -372, -178], "900 K": [-800, -601, -403, -204]}, "seebeck_coefficient_with_scattering_by_density_of_states_microvolt_per_K": {"300 K": [-635, -437, -242, -76], "600 K": [-719, -521, -323, -134], "900 K": [-762, -563, -365, -169]}, "seebeck_coefficient_by_axis_microvolt_per_K": {"best conducting": {"300 K": [-692, -494, -299, -127], "600 K": [-769, -571, -373, -178], "900 K": [-798, -599, -401, -201]}, "second": {"300 K": [-688, -490, -295, -117], "600 K": [-762, -564, -366, -172], "900 K": [-795, -596, -398, -200]}, "third": {"300 K": [-692, -494, -298, -125], "600 K": [-775, -576, -379, -187], "900 K": [-815, -617, -419, -223]}}, "conductivity_over_relaxation_time_1e18_per_ohm_m_s": {"300 K": [0.0062, 0.062, 0.61, 5.5], "600 K": [0.0048, 0.048, 0.48, 4.3], "900 K": [0.0036, 0.036, 0.36, 3.3]}, "conductivity_over_relaxation_time_by_axis_1e18_per_ohm_m_s": {"best conducting": {"300 K": [0.01, 0.1, 0.99, 9.0], "600 K": [0.0079, 0.079, 0.78, 7.2], "900 K": [0.0059, 0.059, 0.58, 5.4]}, "second": {"300 K": [0.0058, 0.058, 0.58, 5.1], "600 K": [0.0044, 0.044, 0.43, 3.9], "900 K": [0.0032, 0.032, 0.31, 2.9]}, "third": {"300 K": [0.0028, 0.028, 0.27, 2.5], "600 K": [0.0022, 0.022, 0.22, 2.0], "900 K": [0.0017, 0.017, 0.17, 1.6]}}, "fermi_level_above_the_conduction_band_bottom_eV": {"300 K": [-0.14, -0.08, -0.02, 0.06], "600 K": [-0.35, -0.23, -0.11, 0.03], "900 K": [-0.58, -0.4, -0.22, -0.03]}, "conductivity_mass_in_electron_masses": {"300 K": [4.5, 4.5, 4.6, 5.1], "600 K": [5.9, 5.9, 5.9, 6.5], "900 K": [7.8, 7.8, 7.9, 8.6]}, "seebeck_mass_in_electron_masses": {"300 K": [4.6, 4.6, 4.6, 4.7], "600 K": [4.2, 4.2, 4.2, 3.9], "900 K": [3.6, 3.6, 3.5, 3.3]}, "highest_power_factor_over_relaxation_time_1e10_W_per_m_K2_s": {"300 K": 8.7, "600 K": 14, "900 K": 14}, "doping_at_that_power_factor_per_cm3": {"300 K": 7e+20, "600 K": 9e+20, "900 K": 1e+21}, "seebeck_coefficient_at_that_power_factor_microvolt_per_K": {"300 K": -149, "600 K": -184, "900 K": -204}, "gap_of_these_bands_eV": 4.04}, "ground_state": {"method": "r²SCAN+rVV10", "program": "dft", "energy_above_hull_meV_per_atom": 0, "magnetic_order": "none"}, "notes_on_the_results": {"notes": ["The bands have a gap of 4.04 eV, against a gap of 4.04 eV without spin–orbit coupling.", "Within 0.3 eV of their bottom, the conduction bands have minima at Γ (one valley) and at the zone-boundary point k = (0, 0.5, 0.5) (one valley, 0.12 eV higher). Here k is in the reciprocal axes of the conventional cell. Valleys with a barrier of under 15 meV between them count as one. Where two bands cross, the interpolation can make the crossing look like a valley.", "The sums count the calculated bands' states within 1.2 eV of the band edges, with BoltzTraP2's limit on the Fermi function's argument (fd._FD_XMAX) set to 60. For the second set, our script finds the mean squared velocity at each energy in bins of 0.005 meV, on up to eight randomly shifted k-meshes.", "BoltzTraP2 interpolated the bands from 351 k-points that symmetry leaves distinct, and misses further points near the edges by about 1 meV. The crystal's lattice planes lie up to 8.5 Å apart, so each k-point near a band edge was put on a line of 12 across the zone, at right angles to those planes. As a check, the sums were repeated with lines of half as many, and with a Fourier series that is smoother from one line to the next, each time with other random shifts. That changes the given tables of Seebeck coefficients and conductivities by 2% or less, with a coefficient's size taken as at least 86 μV/K and at most 500.", "The highest power factor is sought among the dopings of 10¹⁷ to 10²¹ per cm³ that give the coefficient the carriers' own sign, and leave the Fermi level within 0.5 eV of the gap. At 900 K it is still rising at one of those limits."]}, "run_times": {"this_property": ["r²SCAN single point (30 atoms, 36 k-points): 12 s on 4 vCPUs (AMD EPYC).", "r²SCAN single point (30 atoms, 150 k-points): 9 s on 16 vCPUs (AMD EPYC).", "r²SCAN single point with band energies (30 atoms, 36 k-points, bands at 96 k-points): 10 s on 16 vCPUs (AMD EPYC).", "r²SCAN single point with band energies (30 atoms, 36 k-points, bands at 5 k-points): 12 s on 4 vCPUs (AMD EPYC).", "r²SCAN+SOC single point with band energies, 2 runs (30 atoms, 36 k-points): 27 s (bands at 48 k-points) and 29 s (bands at 66 k-points) on 16 vCPUs (AMD EPYC).", "r²SCAN+SOC single point with band energies, 2 runs (30 atoms, 36 k-points): 93 s (bands at 133 k-points) and 1.8 min (bands at 134 k-points) on 16 vCPUs (Intel Xeon).", "BoltzTraP2, band interpolation and Boltzmann transport, 3 runs (30 atoms, 14 bands): from 21 s (351 irreducible k-points) to 23 s (180 irreducible k-points) on 4 vCPUs (AMD EPYC), summing to 66 s.", "BoltzTraP2, band interpolation and search for valleys (30 atoms, 14 bands, 90 irreducible k-points): 2 s on 4 vCPUs (Intel Xeon).", "Together these used 79 vCPU-minutes."]}}